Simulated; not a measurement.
{"formula": "LiBaIrF6", "space_group": "P312", "property": "relaxed structure and formation energy", "method": {"name": "r²SCAN", "program": "our DFT code", "known_error": "On oxides and halides in our tests, it missed measured formation enthalpies by 0.07 eV per atom and volumes by 1% on average. Its competing phases and elements may have used any of our builds. Put on one zero, their energies agreed within 0.13 meV per atom in nine of ten, but about one magnetic run in fifty ended in another state."}, "notes": ["A learned potential took the relaxation's first steps, and DFT finished it. No distortion of lower symmetry was looked for, except any that an order of spins or orbitals brings, so the crystal may be unstable against one.", "The values with spin–orbit coupling rest on a further run, with no atom moved. All the others leave it out. In our tests on six compounds, our DFT code and VASP differed by 0.01 eV per atom on average in the coupling's effect on the formation energy.", "The hull is built from a list of measured and predicted phases of these elements, in the same method. Most of those were relaxed by a learned potential and then loosely by DFT, which in a few left the potential's cell as it was.", "In our tests the cohesive energies of 22 transition metals missed by 0.4 eV per atom on average, and a compound carries its elements' errors in proportion.", "The formation energy is relative to bcc Li, bcc Ba, fcc Ir and F₂ molecules.", "Our list of phases has no other structure of this formula, so none was compared.", "In our tests on compounds of Rh, Ir, Pd, Pt or Au with oxygen or a halogen, the gap in r²SCAN was typically 30 to 50% narrower than HSE06's, which may itself be too wide.", "With spin–orbit coupling a gap in r²SCAN is usually too narrow, so it needn't be nearer the real one than the gap without."], "structure": {"cell": {"a": 5.339, "c": 5.643}, "sites": [["Li", "1a", 0, 0, 0], ["Ba", "1d", "1/3", "2/3", 0.5], ["Ir", "1e", "2/3", "1/3", 0], ["F", "6l", 0.3389, 0.0334, 0.8027]], "relaxed_in": "r²SCAN", "before_relaxation": {"source": "a calculated one from the Alexandria database", "space_group": "P312", "cell": {"a": 5.45, "c": 5.66}, "sites": [["Li", "1a", 0, 0, 0], ["Ba", "1d", "1/3", "2/3", 0.5], ["Ir", "1e", "2/3", "1/3", 0], ["F", "6l", 0.3421, 0.0364, 0.8003]]}}, "values": {"formation_energy_eV_per_atom": -2.801, "energy_above_hull_meV_per_atom": 72, "cohesive_energy_eV_per_atom": 4.58, "band_gap_eV": 3.06, "gap_is_direct": true, "least_direct_gap_eV": 3.06, "density_g_per_cm3": 5.37, "volume_Å3_per_atom": 15.48, "magnetic_order": "none", "formation_energy_with_spin_orbit_eV_per_atom": -2.814, "band_gap_with_spin_orbit_eV": 2.7, "least_direct_gap_with_spin_orbit_eV": 2.7, "dimensions_of_bonding": 3, "is_polar": false, "nearest_neighbours_Å": {"Ir–F": 2.02, "Li–F": 2.06, "Ba–F": 2.59}, "neighbours": {"Li": "6 F at 2.06 Å [LiF₆ octahedron, angles 81 to 93°]", "Ba": "6 F at 2.59 Å [BaF₆ octahedron, angles 81 to 100°]", "Ir": "6 F at 2.02 Å [IrF₆ octahedron, angles 83 to 93°]", "F": "1 Ir at 2.02 Å, 1 Li at 2.06 Å and 1 Ba at 2.59 Å"}, "shortest_distances_of_other_pairs_Å": {"Li–Ir": 3.08}, "lowest_mixture_of_other_formulas": [{"formula": "BaIrF6", "space_group": "R-3", "share_of_atoms": 0.667, "formation_energy_eV_per_atom": -2.726, "structure_is_from": "the Materials Project"}, {"formula": "LiF", "space_group": "Fm-3m", "share_of_atoms": 0.167, "formation_energy_eV_per_atom": -3.171, "structure_is_from": "the Materials Project"}, {"formula": "LiBaF3", "space_group": "Pm-3m", "share_of_atoms": 0.139, "formation_energy_eV_per_atom": -3.796, "structure_is_from": "the Materials Project"}, {"formula": "Ir", "share_of_atoms": 0.028}], "energy_above_that_mixture_meV_per_atom": 72}, "notes_on_the_results": {"notes": ["Through its 6 F, Li shares edges with 3 Ir, and corners with 6 Ba. Through its 6 F, Ba shares corners with 6 Li and 6 Ir. Through its 6 F, Ir shares edges with 3 Li, and corners with 6 Ba.", "No moments survive from a start with parallel spins.", "The band gap is direct, at a point near k = (0.32, 0.32, 0.33). The conduction bands are as low at L, to within 0.01 eV. Here k is in the reciprocal axes of the conventional cell."]}, "run_times": {"relaxation_and_ground_state": ["The learned potential PET-MAD, first guess at the structure, which DFT may not use (9 atoms): 8 s on 4 vCPUs (AMD EPYC).", "Our DFT code, r²SCAN single point, 3 runs (9 atoms): from 7 s (4×4×4 k-mesh) to 21 s (7×7×7 k-mesh) on 4 vCPUs (Intel Xeon), summing to 39 s.", "Our DFT code, r²SCAN relaxation (9 atoms, 81 k-points, 5 steps): 18 s on 4 vCPUs (Intel Xeon).", "Our DFT code, r²SCAN single point with band energies, 2 runs (9 atoms, 81 k-points): 13 s (bands at 32 k-points) and 19 s (bands at 67 k-points) on 4 vCPUs (Intel Xeon).", "Our DFT code, r²SCAN+SOC single point with band energies (9 atoms, 4×4×4 k-mesh, bands at 11 k-points): 25 s on 4 vCPUs (Intel Xeon).", "Our DFT code, r²SCAN+SOC single point with band energies (9 atoms, 4×4×4 k-mesh, with a search for the band edges over many further k-points): 7 s on 16 vCPUs (Intel Xeon).", "Together these used 10 vCPU-minutes."]}}